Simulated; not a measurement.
{"formula": "Co2Ni", "space_group": "Immm", "property": "magnetic moments under pressure", "method": {"name": "r²SCAN, from cells of slightly less and more volume with the shape and atoms relaxed, at 0 K", "program": "dft", "known_error": "In our tests of r²SCAN on three strongly magnetic metals, the net moment's fall with pressure was within 12% of the measured one in two of them, but three times too small in YFe₂, and in 29 crystals whose d ln m/d ln V was 1 or more, another meta-GGA found no magnetic order in half, and typically differed by a factor of two in the rest."}, "notes": ["The remaining notes are on the crystal's structure and ground state.", "r²SCAN puts the magnetic metals Cr, Fe and Co too low in energy beside many of their compounds, so one that has been made can seem unstable, most of all where that element is among its competing phases.", "r²SCAN can give a metal moments that are too large, or that the real one lacks, and can choose the wrong order."], "caution": "Some of these results are doubtful; see the notes after them.", "values": {"log_moment_slope_with_log_volume": null, "hydrostatic_bulk_modulus_GPa": null}, "structure": {"cell": {"a": 2.42, "b": 3.581, "c": 7.364}, "sites": [["Co", "4i", 0, 0, 0.3335], ["Ni", "2a", 0, 0, 0]], "relaxed_in": "r²SCAN", "starting_structure": "a calculated one from the Alexandria database"}, "ground_state": {"method": "r²SCAN", "program": "dft", "energy_above_hull_meV_per_atom": 40, "magnetic_order": "ferromagnetic"}, "notes_on_the_results": {"notes": ["Under pressure the cell's shape doesn't follow smoothly, so the numbers that follow may be far off, and don't count as results. With 2% less and more volume (steps of 0.02 in ln V), and the shape and atoms relaxed, in the same magnetic order, the pressure changes by +4.62 and −4.08 GPa, which is a bulk modulus of 218 GPa. Each 1% of volume changes a by 0.17%, b by 0.55% and c by 0.29%. The integral of the spin density's size, which is 1.69 μB per atom, changes by −1.06% when squeezed and by +1.21% when stretched, so d ln m/d ln V is 0.57. The net moment changes by −0.039 and +0.048 μB per formula unit.", "In this method a strain lowers the structure's energy, so it is mechanically unstable, and these results are for it with its symmetry kept.", "The remaining notes are on the crystal's structure and ground state.", "Another structure of this formula, one from Alexandria in space group Cmcm, lies 25 meV per atom below the crystal."]}, "run_times": {"this_property": ["r²SCAN relaxation in a fixed cell, 8 runs (3 atoms, 6,561 k-points, spin-polarised): from 18 s (1 step) to 35 s (3 steps) on 16 vCPUs, summing to 3.3 min."]}}